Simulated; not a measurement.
{"formula": "Cu2GeSe3", "space_group": "Imm2", "property": "dilute substitutional solute", "of": {"solute": "Fe"}, "method": {"name": "r²SCAN supercell, relaxed in a fixed cell and corrected for its strain", "program": "dft", "known_error": "In pure non-magnetic metals, plain r²SCAN missed 22 measured heats of solution by 0.13 eV on average and up to 0.5, 32 changes of volume by 0.6 Å³ and up to 3.8, with transition metals' the worst, and 18 bindings with a vacancy by 0.07 eV and up to 0.2, and all three heats at saturation were 0.3 to 0.7 eV too high; no compound was checked."}, "notes": ["One atom of Fe took the place of one of Ge or Cu or Se in a supercell of 48 atoms that repeats every 9.7 Å, and the atoms were relaxed in the fixed cell. Each of four unlike sites was calculated.", "An element's sites are numbered in the order in which the structure lists them.", "The remaining notes are on the crystal's structure and ground state.", "r²SCAN puts Cu's and Ag's filled d levels too high, so such a compound's gap is typically 0.6 to 1.1 eV too narrow, and can close."], "structure": {"cell": {"a": 3.986, "b": 11.727, "c": 5.537}, "sites": [["Cu", "4d", 0, 0.3327, 0], ["Ge", "2a", 0, 0, 0.0293], ["Se", "2b", 0, 0.5, 0.255], ["Se", "4d", 0, 0.1699, 0.2629]], "relaxed_in": "r²SCAN", "starting_structure": "a calculated one from the Materials Project"}, "values": {"replaces": "Ge", "heat_of_solution_from_its_element_eV": -0.2, "chemical_potential_of_the_replaced_atom_for_that_heat_from_its_element_eV": 0.0, "heat_of_solution_at_saturation_eV": 0.21, "change_of_volume_Å3_per_solute_atom": -5.4, "solute_moment_μB": 3.5}, "ground_state": {"method": "r²SCAN", "program": "dft", "energy_above_hull_meV_per_atom": 12, "magnetic_order": "none"}, "notes_on_the_results": {"notes": ["Its heat of solution on Ge is −0.20 eV, counted from ferromagnetic bcc Fe (space group Im-3m), so dissolving it gives off heat. That is for the growth of the host that favours the solute most, with a chemical potential, counted from the element at 0 K, of 0.00 eV for Ge, in equilibrium with elemental Ge. The heat would be 0.19 eV on Cu, 1.98 eV on Se1 and 3.09 eV on Se2, in the growth that favours each. At saturation the heat on Ge is 0.21 eV, with chemical potentials, counted from the elements at 0 K, of −0.41 eV for Fe and 0.00 eV for Ge, in equilibrium with elemental Ge, solid GeSe₂ from the Materials Project, solid Cu₅Ge₂Se₇ (structure by analogy) and solid CuFe₂Se₃ from our own calculations. That heat depends on how stable solid Cu₅Ge₂Se₇ and solid CuFe₂Se₃ really are, for which only a predicted structure was used. The higher the heat at saturation, the less dissolves. r²SCAN puts the magnetic metal Fe too low in energy beside many of its compounds, so a heat that is counted from it may be some tenths of an eV too high, above all where the solute loses its moment.", "With the Fe on Ge, relaxing moves the nearest atoms: 4 Se by 0.02 Å inwards on average. The Fe ends 0.07 Å off the site, and as nearest neighbours has 4 Se at 2.36 to 2.47 Å. By the cell's stress and the host's bulk modulus, each atom of Fe would shrink the crystal by 5.4 Å³, or 25% of a mean atom's volume. The Fe has a moment of 3.47 μB. A real solute's may fluctuate or be screened, which this calculation can't show, and its size and heat depend on it. The cell has a net moment of 4.30 μB, along the solute's.", "On Cu the Fe would change the volume by +5.3 Å³, has a moment of 3.08 μB, and has 4 Se at 2.42 Å. On Se1 it would change the volume by −6.8 Å³, ends 0.55 Å off the site, has a moment of 3.01 μB, and has 2 Ge at 2.49 Å and 2 Cu at 2.54 Å. On Se2 it would change the volume by −6.6 Å³, ends 0.86 Å off the site, has a moment of 3.01 μB, and has 3 Cu at 2.48 to 2.60 Å and 1 Ge at 2.62 Å.", "No site between the atoms was calculated. Each cell was relaxed again after the Fe had been pushed 0.3 Å off its place, so that no symmetry could hold it. That gained no more than 0.02 eV. A lower form may still have been missed. Zero-point motion and the entropy of vibrations are left out."]}, "run_times": {"this_property": ["Choice of a supercell: 2 s on 16 vCPUs (Intel Xeon).", "r²SCAN single point (6 atoms, 1,152 k-points): 34 s on 16 vCPUs (AMD EPYC).", "r²SCAN single point, 10 runs: from 32 s (6 atoms, 1,152 k-points) to 7.5 min (48 atoms, 144 k-points, spin-polarised) on 16 vCPUs (AMD EPYC), summing to 31 min.", "r²SCAN relaxation in a fixed cell, 16 runs (48 atoms, 16 k-points): from 40 s (5 steps) to 3.7 min (spin-polarised, 6 steps) on 16 vCPUs (AMD EPYC), summing to 30 min.", "Together these used 16 vCPU-hours.", "Its runs, timed or not, include those on the perfect crystal, but not any shared ones behind its elements' energies and its competing phases."]}}